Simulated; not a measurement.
{"formula": "InTe3", "space_group": "Cmcm", "property": "electric field gradients and quadrupole couplings", "method": {"name": "r²SCAN+rVV10", "program": "dft", "known_error": "In our tests on 74 crystals, 83 quadrupole couplings of various elements lay typically 10% from the measured ones, and within 25% four times in five, though small ones can be far off."}, "notes": ["The gradients are for atoms at rest. Vzz is the tensor's principal value of largest size. A coupling is the size of eQVzz/h, for the isotope's tabulated quadrupole moment Q (Stone, IAEA, INDC(NDS)-0833, 2021). A site's number counts its element's sites in the structure's order.", "Spin–orbit coupling is left out, which can move the gradients at and beside In and Te. In our tests it moved some heavy elements' by next to nothing, and Bi's in Bi₂Se₃ by over half."], "caution": "Some of these results are doubtful; see the notes after them.", "values": {"sites": {"In": {"Vzz_1e21_V_per_m2": -11.0, "asymmetry": 0.02, "Vzz_axis": "along b (towards a neighbouring Te)", "isotope": "115In", "quadrupole_coupling_size_MHz": 206, "highest_NQR_line_MHz": 34.3}, "Te1": {"Vzz_1e21_V_per_m2": -23.8, "asymmetry": 0.06}, "Te2": {"Vzz_1e21_V_per_m2": 22.5, "asymmetry": 0.07}, "Te3": {"Vzz_1e21_V_per_m2": -46.6, "asymmetry": 0.01}}}, "structure": {"cell": {"a": 4.387, "b": 25.62, "c": 4.371}, "sites": [["In", "4c", 0, 0.1896, 0.25], ["Te", "4c", 0, 0.0746, 0.25], ["Te", "4c", 0, 0.3036, 0.25], ["Te", "4c", 0, 0.4332, 0.25]], "relaxed_in": "r²SCAN+rVV10", "starting_structure": "a calculated one from the Alexandria database"}, "ground_state": {"method": "r²SCAN+rVV10", "program": "dft", "energy_above_hull_meV_per_atom": 79, "magnetic_order": "none"}, "notes_on_the_results": {"notes": ["By Löwdin's projections, In's p orbital along the axis of Vzz holds 0.63 electrons, and the two across it 0.53 each on average. These counts move charge from anions to cations, so they compare only between sites with like neighbours, and to about 0.03 electron. In our tests an imbalance of under 0.2 electron followed the gradient poorly.", "At Te1, Te2 and Te3, a coarser mesh of k-points may change the gradient by up to a quarter, or by 0.04 × 10²¹ V/m² where it is small.", "The remaining notes are on the crystal's structure and ground state.", "The crystal's relaxation moved far from the starting structure.", "The crystal's relaxation began in space group P2_1/m with 8 atoms in the primitive cell, and ended within 0.03 Å of the higher symmetry of space group Cmcm."]}, "run_times": {"this_property": ["r²SCAN+rVV10 single point with electric field gradients, 2 runs (8 atoms): 17 s (792 k-points) and 30 s (1,650 k-points) on 16 vCPUs (AMD EPYC).", "r²SCAN+rVV10 single point (8 atoms, 378 k-points): 15 s on 16 vCPUs (AMD EPYC).", "Together these used 17 vCPU-minutes."]}}